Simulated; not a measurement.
{"formula": "C3BiH9", "space_group": "P-1", "property": "electric field gradients and quadrupole couplings", "method": {"name": "r²SCAN+rVV10", "program": "dft", "known_error": "In our tests on 74 crystals, 83 quadrupole couplings of various elements lay typically 10% from the measured ones, and within 25% four times in five, though small ones can be far off."}, "notes": ["The gradients are for atoms at rest. Vzz is the tensor's principal value of largest size. A coupling is the size of eQVzz/h, for the isotope's tabulated quadrupole moment Q (Stone, IAEA, INDC(NDS)-0833, 2021, and for Bi arXiv:2503.19488). A site's number counts its element's sites in the structure's order. The gradients are calculated with harder PAW data than usual, which can change the gradients at elements other than Bi by about a tenth.", "Spin–orbit coupling is left out, which can move the gradients at and beside Bi. In our tests it moved some heavy elements' by next to nothing, and Bi's in Bi₂Se₃ by over half.", "Our tests had no ²H. Where water or a CH₃, NH₃ or NH₄ group turns, a measured coupling is an average, and can be far smaller.", "The remaining notes are on the crystal's structure and ground state.", "In a crystal of molecules, the gap in r²SCAN+rVV10 was typically 35 to 45% narrower than by G₀W₀ in our tests.", "With spin–orbit coupling a gap in r²SCAN+rVV10 is usually too narrow, so it needn't be nearer the real one than the gap without."], "structure": {"cell": {"a": 6.01, "b": 6.382, "c": 8.628, "alpha": 101.54, "beta": 96.89, "gamma": 120.5}, "sites": [["C", "2i", 0.0223, 0.3659, 0.1684], ["C", "2i", 0.164, 0.2414, 0.7131], ["C", "2i", 0.4381, 0.7762, 0.6228], ["Bi", "2i", 0.3739, 0.6608, 0.8536], ["H", "2i", -0.0303, 0.8005, 0.402], ["H", "2i", -0.0695, 0.6777, 0.7212], ["H", "2i", 0.0061, 0.2301, 0.0612], ["H", "2i", 0.1779, 0.56, 0.1759], ["H", "2i", 0.0494, 0.128, 0.7868], ["H", "2i", 0.3125, 0.1984, 0.6888], ["H", "2i", 0.2444, 0.6742, 0.5334], ["H", "2i", 0.5302, 0.9813, 0.6496], ["H", "2i", 0.4306, 0.275, 0.4255]], "relaxed_in": "r²SCAN+rVV10", "starting_structure": "a measured one from the Crystallography Open Database"}, "values": {"sites": {"C1": {"Vzz_1e21_V_per_m2": 0.54, "asymmetry": 0.24}, "C2": {"Vzz_1e21_V_per_m2": 0.69, "asymmetry": 0.17}, "C3": {"Vzz_1e21_V_per_m2": 0.67, "asymmetry": 0.07}, "Bi": {"Vzz_1e21_V_per_m2": -59.9, "asymmetry": 0.13, "Vzz_axis": "at 54° to its shortest bond (to C)", "isotope": "209Bi", "quadrupole_coupling_size_MHz": 611, "highest_NQR_line_MHz": 102}, "H1": {"Vzz_1e21_V_per_m2": 2.83, "asymmetry": 0.03, "isotope": "2H", "quadrupole_coupling_size_MHz": 0.196, "highest_NQR_line_MHz": 0.148}, "H2": {"Vzz_1e21_V_per_m2": 2.84, "asymmetry": 0.03, "isotope": "2H", "quadrupole_coupling_size_MHz": 0.196, "highest_NQR_line_MHz": 0.149}, "H3": {"Vzz_1e21_V_per_m2": 2.84, "asymmetry": 0.03, "isotope": "2H", "quadrupole_coupling_size_MHz": 0.196, "highest_NQR_line_MHz": 0.149}, "H4": {"Vzz_1e21_V_per_m2": 2.84, "asymmetry": 0.04, "isotope": "2H", "quadrupole_coupling_size_MHz": 0.196, "highest_NQR_line_MHz": 0.149}, "H5": {"Vzz_1e21_V_per_m2": 2.85, "asymmetry": 0.02, "isotope": "2H", "quadrupole_coupling_size_MHz": 0.197, "highest_NQR_line_MHz": 0.149}, "H6": {"Vzz_1e21_V_per_m2": 2.85, "asymmetry": 0.03, "isotope": "2H", "quadrupole_coupling_size_MHz": 0.197, "highest_NQR_line_MHz": 0.149}, "H7": {"Vzz_1e21_V_per_m2": 2.85, "asymmetry": 0.03, "isotope": "2H", "quadrupole_coupling_size_MHz": 0.197, "highest_NQR_line_MHz": 0.15}, "H8": {"Vzz_1e21_V_per_m2": 2.86, "asymmetry": 0.03, "isotope": "2H", "quadrupole_coupling_size_MHz": 0.198, "highest_NQR_line_MHz": 0.15}, "H9": {"Vzz_1e21_V_per_m2": 2.84, "asymmetry": 0.03, "isotope": "2H", "quadrupole_coupling_size_MHz": 0.196, "highest_NQR_line_MHz": 0.148}}}, "ground_state": {"method": "r²SCAN+rVV10", "program": "dft", "energy_above_hull_meV_per_atom": 170, "magnetic_order": "none"}, "notes_on_the_results": {"notes": ["By Löwdin's projections, Bi's p orbital along the axis of Vzz holds 1.09 electrons, and the two across it 0.74 each on average. These counts move charge from anions to cations, so they compare only between sites with like neighbours, and to about 0.03 electron. In our tests such counts followed large changes of a gradient, but not always those of about 10%.", "The remaining notes are on the crystal's structure and ground state.", "Its volume ends 8% smaller than in the measured structure from which it began. The calculation leaves out thermal and zero-point expansion."]}, "run_times": {"this_property": ["r²SCAN+rVV10 single point with electric field gradients (26 atoms, 144 k-points, 800 eV cutoff): 22 s on 16 vCPUs (AMD EPYC).", "r²SCAN+rVV10 single point (26 atoms, 144 k-points): 15 s on 16 vCPUs (AMD EPYC).", "Together these used 9.9 vCPU-minutes."]}}